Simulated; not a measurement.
{"formula": "Ca3Cr2Si3O12", "space_group": "Ia-3d", "property": "magnetic ground state among collinear orders", "method": {"name": "r²SCAN+U (U = 1 eV on Cr)", "program": "dft", "known_error": "On oxides and halides with a U in our tests, it told rightly whether a magnet has a net moment or is an antiferromagnet in 158 of 184, missed measured ordered moments by 0.3 μB on average, and gave an order to 10 of 11 that really have none. Its competing phases and elements may have used one too. Put on one zero, their energies agreed within 0.13 meV per atom in nine of ten, but about one magnetic run in fifty ended in another state."}, "notes": ["The moments are spins alone, and a site's is that within a sphere whose radius is about 0.4 of its atom's shortest bond.", "In our tests on oxides, the gap in r²SCAN with a U missed measured ones by 0.5 eV on average, and was about as often too wide as too narrow."], "caution": "Some of these results are doubtful; see the notes after them.", "structure": {"cell": {"a": 12.008}, "sites": [["Ca", "24c", 0.125, 0, 0.25], ["Cr", "16a", 0, 0, 0], ["Si", "24d", 0.375, 0, 0.25], ["O", "96h", 0.0392, 0.0479, 0.6545]], "relaxed_in": "r²SCAN+U (U = 1 eV on Cr)", "starting_structure": "a measured one from the Crystallography Open Database"}, "values": {"magnetic_order": "antiferromagnetic", "kind_of_order_is_decided_in_this_method": true, "net_moment_μB_per_formula_unit": 0.0, "site_moments_μB": {"Cr": [2.46, -2.46]}, "list_of_orders": [{"order": "the ground state's order (spins opposed in all of the Cr–Cr pairs at 5.20 Å and none at 6.00 Å)", "energy_meV_per_magnetic_atom": -1.1}, {"order": "spins opposed in 3/4 of the Cr–Cr pairs at 5.20 Å and 1/4 at 6.00 Å", "energy_meV_per_magnetic_atom": -0.5}, {"order": "spins opposed in half of the Cr–Cr pairs at 5.20 Å and 1/3 at 6.00 Å", "energy_meV_per_magnetic_atom": 0.0}, {"order": "parallel spins", "energy_meV_per_magnetic_atom": 0}]}, "ground_state": {"method": "r²SCAN+U", "program": "dft", "energy_above_hull_meV_per_atom": 0}, "notes_on_the_results": {"notes": ["By their coarse meshes of k-points, the list's energies can be several meV off.", "Spins are opposed in all of the Cr–Cr pairs at 5.20 Å and in none at 6.00 Å. The spins form alternating (100) layers, 3.0 Å apart.", "This is the lowest state found from 16 collinear starts. The list's distances and energies, per Cr, are from rougher runs with fewer k-points, on the structure relaxed from parallel spins. With the full k-points, and relaxed only where that promised a gain, this state lies 1.1 meV per Cr below parallel spins. Relaxing this order promised next to no gain, so its structure is the one to which the parallel start relaxed. The list leaves out further states, from +0.1 up."]}}